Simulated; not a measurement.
{"material": "BaZr₀.₇₅Ge₀.₂₅O₃/SrZr₀.₅Sn₀.₅O₃ on SrZr₀.₅Sn₀.₅O₃(001)", "family": "junctions of perovskite oxides", "design": {"substrate": "SrZr0.5Sn0.5O3", "face": "001", "first": "BaZr0.75Ge0.25O3", "second": "SrZr0.5Sn0.5O3"}, "junction": "BaZr₀.₇₅Ge₀.₂₅O₃/SrZr₀.₅Sn₀.₅O₃ on SrZr₀.₅Sn₀.₅O₃(001)", "structure": "perovskite", "substrate": "SrZr₀.₅Sn₀.₅O₃", "face": "(001)", "method": {"program": "dft", "version": "0.2.0 for most permittivities and relaxations of superlattices", "settings": "PAW at 520 eV. Each layer is relaxed in r²SCAN as a strained bulk crystal. Its band edges are those of a dielectric-dependent hybrid, which is PBE0 with its share of exact exchange set once to the inverse of the layer's electronic permittivity in r²SCAN. r²SCAN adds the shifts from a finer k-mesh and from spin–orbit coupling. The potentials at the atoms of an r²SCAN superlattice line up the two layers, whose middles are held while the interfaces relax, and the barriers are the mean of its two interfaces'."}, "check_against_measurements": {"summary": "The barrier for holes was compared with five measured junctions (Schafranek et al., 2011; Treske et al., 2015; Baniecki et al., 2017; Kim et al., 2019; Hoffmann et al., 2026), which are too few for a verdict. Two of the five are photoemission values that their authors think 0.3 and 0.4 eV too small, and two more junctions were left out since laboratories disagree. Its mean error was 0.58 eV in a value, more than the measured values' mean size of 0.34 eV, and 0.43 eV in a change between two junctions, which beats predicting no change (0.73 eV) only through one of the five. Two barriers calculated as 1.1 eV were measured as 0.16 and 0.30 eV, and one calculated as −0.54 eV as 0.15 eV. HSE06, which hadn't been chosen beforehand, did better on the same five, with 0.37 eV in a value and 0.16 eV in a change. The barrier for electrons did worse than predicting no change, with a mean error of 1.2 eV on six junctions, whose values were derived from valence offsets and gaps, or from tunnelling fits that their authors call underestimates (Kim et al., 2017 and 2019; Cho et al., 2021). Alloys and the gaps are unchecked.", "properties": {"barrier for holes": {"bar": "missed, with too few cases, an error in a change of 0.43 eV, against a bar of 0.35 and 0.73 for predicting no change, and an error in a value of 0.58 eV, against a bar of 0.17", "least_change_taken_as_resolved": "0.75 eV"}}, "failed": {"barrier for electrons": "an error in a change of 0.83 eV, against a bar of 0.13 and 0.27 for predicting no change"}}, "warnings": "An alloy is one small ordered cell, the interfaces are undoped, and the atoms don't vibrate. Whether a layer could be grown, or would relax its strain, separate or take another structure, is untested. Each bulk layer keeps a centre of inversion, so a ferroelectric is calculated unpolarised. The superlattice's free planes can polarise. In five junctions with a titanate, barring their moves in the plane changed the r²SCAN line-up by up to 0.05 eV. Relaxed in the DFT code's r²SCAN, eleven alloys' lattice constants lay from 0.1% below to 0.8% above the interpolated ones, so an alloy's strains can be out by that much. Two B cations in equal amounts are in rock-salt order, whose gap may be far from a random alloy's. The layers share an AO plane at one interface and a BO₂ plane at the other, and the barriers are the mean of the two. Those planes leave no charge even where the cations' valences differ, so any electron gas is left out.", "definitions": "The barrier for electrons is the second layer's conduction edge less the first's, and that for holes is the first's valence edge less the second's. Of the four methods, the last is the result, and the only one that the check against measurements speaks of. The substrate only sets the lattice in the plane. Strain is positive under tension, against a lattice that in an alloy is interpolated linearly between calculated ones.", "barriers_from_the_first_layer_into_the_second_eV": {"r²SCAN": {"electrons": 0.684, "holes": 0.182}, "HSE06": {"electrons": 0.724, "holes": 0.193}, "dielectric-dependent hybrid": {"electrons": 0.813, "holes": 0.363}, "that hybrid with spin–orbit coupling": {"electrons": 0.84, "holes": 0.37}}, "calculated_alignment": "straddling (type I)", "layers": [{"material": "BaZr₀.₇₅Ge₀.₂₅O₃", "is_an_ordered_model_of_an_alloy": true, "strains_along_the_cell_vectors_in_the_plane_percent": [-1.32, -1.32], "principal_strains_in_the_plane_percent": [-1.32, -1.32], "strain_along_the_growth_percent": 0.89, "mean_bonds_A": {"Zr–O": 2.093, "Ge–O": 1.958}, "mean_B_O_B_angles_degrees": {"in the plane": 172.5, "across the plane": 180.0}, "electronic_permittivity_r2scan": 4.5, "share_of_exact_exchange": 0.222, "orbitals_of_the_edges_r2scan": {"valence": {"O 2p": 0.994}, "conduction": {"O 2p": 0.064, "Zr 4d": 0.935}}, "gap_eV": {"r²SCAN": 4.014, "HSE06": 5.03, "dielectric-dependent hybrid": 5.525, "that hybrid with spin–orbit coupling": 5.492}, "structure_before_relaxing_A": {"symbols": ["O", "O", "O", "O", "O", "O", "O", "O", "O", "O", "O", "O", "Zr", "Zr", "Zr", "Ge", "Ba", "Ba", "Ba", "Ba"], "cell": [[5.768, 0.0, 0.0], [0.0, 5.768, 0.0], [0.0, 0.0, 8.333041]], "positions": [[1.2978, 1.5862, -0.208303], [4.1818, 1.2978, 0.208303], [1.5862, 4.4702, -0.208303], [4.4702, 4.1818, 0.208303], [0.288432, 0.0, 2.08326], [2.595568, 2.884, 2.08326], [1.2978, 1.5862, 4.374823], [4.1818, 1.2978, 3.958217], [1.5862, 4.4702, 4.374823], [4.4702, 4.1818, 3.958217], [-0.288432, 0.0, 6.24978], [3.172432, 2.884, 6.24978], [0.0, 0.0, 0.0], [2.884, 2.884, 0.0], [0.0, 0.0, 4.16652], [2.884, 2.884, 4.16652], [2.884, 0.0, 2.08326], [0.0, 2.884, 2.08326], [2.884, 0.0, 6.24978], [0.0, 2.884, 6.24978]]}, "structure_after_relaxing_A": {"symbols": ["O", "O", "O", "O", "O", "O", "O", "O", "O", "O", "O", "O", "Zr", "Zr", "Zr", "Ge", "Ba", "Ba", "Ba", "Ba"], "cell": [[5.768, 0.0, 0.0], [0.0, 5.768, 0.0], [4.4e-05, -1.8e-05, 8.340838]], "positions": [[1.273211, 1.616753, 8.340906], [4.15125, 1.273168, -3.5e-05], [1.616794, 4.494814, 8.340874], [4.494832, 4.151229, -6.8e-05], [-4.4e-05, -1.2e-05, 2.105166], [2.884061, 2.884017, 2.197085], [1.522336, 1.487916, 4.170362], [4.280083, 1.522301, 4.170438], [1.48796, 4.245681, 4.1704], [4.245708, 4.280066, 4.170477], [5.768088, -5e-06, 6.235673], [2.883982, 2.883965, 6.143753], [0.0, -0.0, -0.0], [2.884, 2.884, -0.0], [2.2e-05, -9e-06, 4.170419], [2.884022, 2.883991, 4.170419], [2.884035, -1.1e-05, 2.149111], [2.3e-05, 2.884, 2.149128], [2.884009, -7e-06, 6.191728], [2.1e-05, 2.883982, 6.191711]]}}, {"material": "SrZr₀.₅Sn₀.₅O₃", "is_an_ordered_model_of_an_alloy": true, "strains_along_the_cell_vectors_in_the_plane_percent": [0.0, 0.0], "principal_strains_in_the_plane_percent": [0.0, 0.0], "strain_along_the_growth_percent": -0.05, "mean_bonds_A": {"Zr–O": 2.089, "Sn–O": 2.063}, "mean_B_O_B_angles_degrees": {"in the plane": 158.5, "across the plane": 158.0}, "electronic_permittivity_r2scan": 4.01, "share_of_exact_exchange": 0.249, "orbitals_of_the_edges_r2scan": {"valence": {"O 2p": 0.987}, "conduction": {"O 2s": 0.121, "O 2p": 0.113, "Zr 5s": 0.013, "Zr 4d": 0.431, "Sn 5s": 0.32}}, "gap_eV": {"r²SCAN": 4.879, "HSE06": 5.948, "dielectric-dependent hybrid": 6.7, "that hybrid with spin–orbit coupling": 6.703}, "structure_before_relaxing_A": {"symbols": ["O", "O", "O", "O", "O", "O", "O", "O", "O", "O", "O", "O", "Zr", "Sn", "Sn", "Zr", "Sr", "Sr", "Sr", "Sr"], "cell": [[5.768, 0.0, 0.0], [0.0, 5.768, 0.0], [0.0, 0.0, 8.157]], "positions": [[1.2978, 1.5862, -0.20393], [4.1818, 1.2978, 0.20393], [1.5862, 4.4702, -0.20393], [4.4702, 4.1818, 0.20393], [0.288394, 0.0, 2.03925], [2.595606, 2.884, 2.03925], [1.2978, 1.5862, 4.28243], [4.1818, 1.2978, 3.87457], [1.5862, 4.4702, 4.28243], [4.4702, 4.1818, 3.87457], [-0.288394, 0.0, 6.11775], [3.172394, 2.884, 6.11775], [0.0, 0.0, 0.0], [2.884, 2.884, 0.0], [0.0, 0.0, 4.0785], [2.884, 2.884, 4.0785], [2.884, 0.0, 2.03925], [0.0, 2.884, 2.03925], [2.884, 0.0, 6.11775], [0.0, 2.884, 6.11775]]}, "structure_after_relaxing_A": {"symbols": ["O", "O", "O", "O", "O", "O", "O", "O", "O", "O", "O", "O", "Zr", "Sn", "Sn", "Zr", "Sr", "Sr", "Sr", "Sr"], "cell": [[5.768, 0.0, 0.0], [0.0, 5.768, 0.0], [-0.006805, 0.0, 8.152846]], "positions": [[1.263969, 1.632465, 7.862575], [4.131867, 1.267643, 0.286147], [1.629328, 4.500357, 7.8667], [4.497226, 4.135535, 0.290272], [0.38661, 0.079028, 2.051877], [2.493987, 2.963028, 2.024547], [1.244465, 1.616357, 4.36257], [4.151371, 1.251535, 3.786151], [1.609824, 4.516465, 4.366695], [4.51673, 4.151643, 3.790277], [5.374585, -0.079028, 6.10097], [3.267208, 2.804972, 6.1283], [-0.0, -0.0, 0.0], [2.884, 2.884, -0.0], [-0.003402, -0.0, 4.076423], [2.880598, 2.884, 4.076423], [2.913039, -0.14629, 2.034009], [-0.032441, 2.73771, 2.042415], [2.848156, 0.14629, 6.118838], [0.025637, 3.03029, 6.110432]]}}], "superlattice": {"thicknesses_A": {"BaZr₀.₇₅Ge₀.₂₅O₃": 22.9, "SrZr₀.₅Sn₀.₅O₃": 26.5}, "atoms_held": [1, 3, 6, 8, 11, 14, 17, 20, 23, 26, 29, 31, 34, 36, 39, 42, 45, 48, 51, 53, 56, 59, 63, 66, 70, 73, 76, 79, 82, 85, 89, 92, 95, 98, 102, 105, 108, 111, 115, 118], "structure_before_relaxing_A": {"symbols": ["O", "O", "O", "O", "O", "O", "O", "O", "O", "O", "O", "O", "O", "O", "O", "O", "O", "O", "O", "O", "O", "O", "O", "O", "O", "O", "O", "O", "O", "O", "O", "O", "O", "Zr", "Zr", "Zr", "Zr", "Zr", "Zr", "Zr", "Zr", "Ge", "Ge", "Ge", "Ba", "Ba", "Ba", "Ba", "Ba", "Ba", "Ba", "Ba", "Ba", "Ba", "Ba", "O", "O", "O", "O", "O", "O", "O", "O", "O", "O", "O", "O", "O", "O", "O", "O", "O", "O", "O", "O", "O", "O", "O", "O", "O", "O", "O", "O", "O", "O", "O", "O", "O", "O", "O", "O", "O", "O", "O", "Zr", "Zr", "Zr", "Sn", "Sn", "Sn", "Sn", "Sn", "Sn", "Sn", "Zr", "Zr", "Zr", "Sr", "Sr", "Sr", "Sr", "Sr", "Sr", "Sr", "Sr", "Sr", "Sr", "Sr", "Sr", "Sr"], "cell": [[5.768, 0.0, 0.0], [0.0, 5.768, 0.0], [-0.021995, -5e-05, 49.434054]], "positions": [[1.273167, 1.616771, 6.8e-05], [1.273211, 1.616753, 8.340906], [1.273255, 1.616735, 16.681744], [4.151294, 1.27315, 8.340803], [4.151338, 1.273132, 16.681641], [1.61675, 4.494832, 3.6e-05], [1.616794, 4.494814, 8.340874], [1.616838, 4.494796, 16.681712], [4.494876, 4.151211, 8.34077], [4.49492, 4.151193, 16.681608], [-4.4e-05, 5.767988, 2.105166], [0.0, 5.76797, 10.446004], [4.4e-05, 5.767952, 18.786842], [2.884061, 2.884017, 2.197085], [2.884105, 2.883999, 10.537923], [2.884149, 2.883981, 18.878761], [1.522336, 1.487916, 4.170362], [1.52238, 1.487898, 12.5112], [1.522424, 1.48788, 20.852038], [4.280083, 1.522301, 4.170438], [4.280127, 1.522283, 12.511276], [4.280171, 1.522265, 20.852114], [1.48796, 4.245681, 4.1704], [1.488004, 4.245663, 12.511238], [1.488048, 4.245645, 20.852076], [4.245708, 4.280066, 4.170477], [4.245752, 4.280048, 12.511315], [4.245796, 4.28003, 20.852153], [8.8e-05, -5e-06, 6.235673], [0.000132, 5.767977, 14.576511], [2.883982, 2.883965, 6.143753], [2.884026, 2.883947, 14.484591], [2.88407, 2.883929, 22.825429], [0.0, -0.0, -0.0], [4.4e-05, 5.767982, 8.340838], [8.8e-05, 5.767964, 16.681676], [2.884044, 2.883982, 8.340838], [2.884088, 2.883964, 16.681676], [2.2e-05, 5.767991, 4.170419], [6.6e-05, 5.767973, 12.511257], [0.00011, 5.767955, 20.852095], [2.884022, 2.883991, 4.170419], [2.884066, 2.883973, 12.511257], [2.88411, 2.883955, 20.852095], [2.884035, 5.767989, 2.149111], [2.884079, 5.767971, 10.489949], [2.884123, 5.767953, 18.830787], [2.3e-05, 2.884, 2.149128], [6.7e-05, 2.883982, 10.489966], [0.000111, 2.883964, 18.830804], [2.884009, 5.767993, 6.191728], [2.884053, 5.767975, 14.532566], [2.1e-05, 2.883982, 6.191711], [6.5e-05, 2.883964, 14.532549], [0.000109, 2.883946, 22.873387], [1.269194, 1.632416, 24.685245], [1.262389, 1.632415, 32.838091], [1.255584, 1.632416, 40.990937], [4.130287, 1.267593, 25.261663], [4.123482, 1.267593, 33.414509], [4.116677, 1.267593, 41.567355], [4.131867, 1.267643, 0.286147], [1.634553, 4.500308, 24.68937], [1.627748, 4.500308, 32.842216], [1.620943, 4.500308, 40.995062], [4.495646, 4.135485, 25.265788], [4.488841, 4.135485, 33.418634], [4.482036, 4.135485, 41.57148], [4.497226, 4.135535, 0.290272], [0.38503, 0.078978, 27.027393], [0.378225, 0.078978, 35.180239], [0.37142, 0.078978, 43.333085], [2.492407, 2.962979, 27.000063], [2.485602, 2.962979, 35.152909], [2.478797, 2.962979, 43.305755], [1.242885, 1.616307, 29.338086], [1.23608, 1.616308, 37.490932], [1.229275, 1.616307, 45.643778], [4.149791, 1.251486, 28.761667], [4.142986, 1.251486, 36.914513], [4.136181, 1.251486, 45.067359], [1.608244, 4.516416, 29.342211], [1.601439, 4.516416, 37.495057], [1.594634, 4.516416, 45.647903], [4.51515, 4.151593, 28.765793], [4.508345, 4.151593, 36.918639], [4.50154, 4.151593, 45.071485], [5.37981, 5.688923, 22.92364], [5.373005, 5.688922, 31.076486], [5.3662, 5.688922, 39.229332], [5.359395, 5.688922, 47.382178], [3.265628, 2.804922, 31.103816], [3.258823, 2.804922, 39.256662], [3.252018, 2.804922, 47.409508], [-0.00158, 5.76795, 24.975516], [-0.008385, 5.76795, 33.128362], [-0.01519, 5.76795, 41.281208], [2.88242, 2.88395, 24.975516], [2.875615, 2.88395, 33.128362], [2.86881, 2.88395, 41.281208], [2.884, 2.884, -0.0], [-0.004982, 5.76795, 29.051939], [-0.011787, 5.76795, 37.204785], [-0.018592, 5.76795, 45.357631], [2.879018, 2.88395, 29.051939], [2.872213, 2.88395, 37.204785], [2.865408, 2.88395, 45.357631], [2.911459, 5.62166, 27.009525], [2.904654, 5.62166, 35.162371], [2.897849, 5.621661, 43.315217], [5.733979, 2.73766, 27.017931], [5.727174, 2.73766, 35.170777], [5.720369, 2.73766, 43.323623], [2.853381, 0.14624, 22.941508], [2.846576, 0.14624, 31.094354], [2.839771, 0.14624, 39.2472], [2.832966, 0.14624, 47.400046], [0.024057, 3.03024, 31.085948], [0.017252, 3.03024, 39.238794], [0.010447, 3.03024, 47.39164]]}, "structure_after_relaxing_A": {"symbols": ["O", "O", "O", "O", "O", "O", "O", "O", "O", "O", "O", "O", "O", "O", "O", "O", "O", "O", "O", "O", "O", "O", "O", "O", "O", "O", "O", "O", "O", "O", "O", "O", "O", "Zr", "Zr", "Zr", "Zr", "Zr", "Zr", "Zr", "Zr", "Ge", "Ge", "Ge", "Ba", "Ba", "Ba", "Ba", "Ba", "Ba", "Ba", "Ba", "Ba", "Ba", "Ba", "O", "O", "O", "O", "O", "O", "O", "O", "O", "O", "O", "O", "O", "O", "O", "O", "O", "O", "O", "O", "O", "O", "O", "O", "O", "O", "O", "O", "O", "O", "O", "O", "O", "O", "O", "O", "O", "O", "O", "Zr", "Zr", "Zr", "Sn", "Sn", "Sn", "Sn", "Sn", "Sn", "Sn", "Zr", "Zr", "Zr", "Sr", "Sr", "Sr", "Sr", "Sr", "Sr", "Sr", "Sr", "Sr", "Sr", "Sr", "Sr", "Sr"], "cell": [[5.768, 0.0, 0.0], [0.0, 5.768, 0.0], [-0.021995, -5e-05, 49.434054]], "positions": [[1.337181, 1.59177, -0.157007], [1.273211, 1.616753, 8.340906], [1.26924, 1.618716, 16.67595], [4.151294, 1.27315, 8.340803], [4.151629, 1.274397, 16.699152], [1.583524, 4.444218, -0.156156], [1.616794, 4.494814, 8.340874], [1.617982, 4.495758, 16.666709], [4.494876, 4.151211, 8.34077], [4.493866, 4.149157, 16.695878], [0.1003, 5.774546, 2.099825], [0.0, 5.76797, 10.446004], [0.030327, 5.754922, 18.79053], [2.793205, 2.887272, 2.206015], [2.884105, 2.883999, 10.537923], [2.839317, 2.891323, 18.885433], [1.519611, 1.486248, 4.206446], [1.52238, 1.487898, 12.5112], [1.536997, 1.469695, 20.911676], [4.272821, 1.516417, 4.143723], [4.280127, 1.522283, 12.511276], [4.280061, 1.514805, 20.792883], [1.485766, 4.243248, 4.206558], [1.488004, 4.245663, 12.511238], [1.510565, 4.263152, 20.932994], [4.246102, 4.272878, 4.144361], [4.245752, 4.280048, 12.511315], [4.235928, 4.287841, 20.824338], [-0.014662, -0.000501, 6.234606], [0.000132, 5.767977, 14.576511], [2.902716, 2.882513, 6.146281], [2.884026, 2.883947, 14.484591], [3.009059, 2.81256, 22.795231], [-0.015562, 0.018257, -0.01407], [4.4e-05, 5.767982, 8.340838], [0.001055, 5.766434, 16.68569], [2.884044, 2.883982, 8.340838], [2.879459, 2.88392, 16.681495], [0.008038, 5.764795, 4.165938], [6.6e-05, 5.767973, 12.511257], [-0.001664, 5.770759, 20.862526], [2.870512, 2.880371, 4.182512], [2.884066, 2.883973, 12.511257], [2.904571, 2.886144, 20.852953], [2.889559, 5.75583, 2.147681], [2.884079, 5.767971, 10.489949], [2.884408, 5.765659, 18.838261], [-0.008692, 2.876125, 2.149286], [6.7e-05, 2.883982, 10.489966], [0.001606, 2.882986, 18.833299], [2.886265, 5.766433, 6.192184], [2.884053, 5.767975, 14.532566], [-0.005488, 2.882083, 6.192522], [6.5e-05, 2.883964, 14.532549], [0.013381, 2.90009, 22.853846], [1.282329, 1.62284, 24.836658], [1.262389, 1.632415, 32.838091], [1.254075, 1.634783, 40.993711], [4.138928, 1.27097, 25.126694], [4.123482, 1.267593, 33.414509], [4.11416, 1.264426, 41.566441], [4.187013, 1.328999, 0.147696], [1.688888, 4.535957, 24.716667], [1.627748, 4.500308, 32.842216], [1.623226, 4.502233, 40.998205], [4.506037, 4.119688, 25.154741], [4.488841, 4.135485, 33.418634], [4.486221, 4.13289, 41.570639], [4.448479, 4.197755, 0.150865], [0.332139, 0.030408, 27.029082], [0.378225, 0.078978, 35.180239], [0.361995, 0.080932, 43.329984], [2.558081, 2.981038, 26.978092], [2.485602, 2.962979, 35.152909], [2.491587, 2.964447, 43.308021], [1.227311, 1.629447, 29.293668], [1.23608, 1.616308, 37.490932], [1.201196, 1.646691, 45.623698], [4.133924, 1.232736, 28.753751], [4.142986, 1.251486, 36.914513], [4.116422, 1.227488, 45.10656], [1.620036, 4.526434, 29.326652], [1.601439, 4.516416, 37.495057], [1.62938, 4.549813, 45.626661], [4.537578, 4.128705, 28.790772], [4.508345, 4.151593, 36.918639], [4.529876, 4.128575, 45.109612], [5.564176, 5.773909, 22.904138], [5.378835, 5.698473, 31.076466], [5.3662, 5.688922, 39.229332], [5.434796, 5.709556, 47.375739], [3.257784, 2.796811, 31.098686], [3.258823, 2.804922, 39.256662], [3.171046, 2.831494, 47.420796], [0.032401, 5.75083, 24.981589], [-0.008385, 5.76795, 33.128362], [-0.01641, 5.768253, 41.277763], [2.878541, 2.88124, 24.921925], [2.875615, 2.88395, 33.128362], [2.870477, 2.883914, 41.282257], [2.901804, 2.898035, 0.044887], [-0.010903, 5.764475, 29.055141], [-0.011787, 5.76795, 37.204785], [-0.005987, 5.766941, 45.349721], [2.886985, 2.88884, 29.036989], [2.872213, 2.88395, 37.204785], [2.859191, 2.881658, 45.368528], [2.901395, 5.644693, 26.961605], [2.904654, 5.62166, 35.162371], [2.897881, 5.618766, 43.321629], [5.7532, 2.744678, 27.008455], [5.727174, 2.73766, 35.170777], [5.725333, 2.737568, 43.328178], [2.916278, 0.055967, 22.812241], [2.846514, 0.148147, 31.086865], [2.839771, 0.14624, 39.2472], [2.864977, 0.112926, 47.424024], [0.024301, 3.027077, 31.077548], [0.017252, 3.03024, 39.238794], [-0.012323, 3.003319, 47.417596]]}}, "run_times": ["r²SCAN relaxation of a strained layer in the DFT code, 4 runs (20 atoms): 30 to 73 s each on 16 vCPUs (AMD EPYC, Intel Xeon).", "r²SCAN bands and permittivity of a strained layer in the DFT code (20 atoms): 376 s on 16 vCPUs (AMD EPYC).", "r²SCAN, HSE06, dielectric-dependent hybrid and spin–orbit levels of a strained layer in the DFT code, 2 runs (20 atoms): 115 to 248 s each on 16 vCPUs (AMD EPYC).", "r²SCAN bands and permittivity of a strained layer in the DFT code (20 atoms): 128 s on 16 vCPUs (Intel Xeon).", "r²SCAN relaxation of the superlattice (120 atoms): 156 s on 16 vCPUs (AMD EPYC)."]}